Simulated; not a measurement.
{"formula": "NiCu2Zn", "space_group": "I-4m2", "property": "plasma frequency and Fermi velocity", "method": {"name": "r²SCAN", "program": "The DFT code and BoltzTraP2 26.3.1", "known_error": "In our tests on 28 metals, its plasma frequencies missed the measured ones by 13% in the median and were mostly too high, most of all in the magnets Fe and FeSn, at 1.7 and 2.6 times the measured."}, "notes": ["BoltzTraP2 interpolated the bands from 380 irreducible k-points. The sums over the Fermi surface are at 300 K, without spin–orbit coupling. The plasma frequency is Drude's, unscreened. All electrons are taken to have one mean free path λ, which isn't calculated. Correlations that make electrons heavier are left out."], "caution": "The crystal's structure or ground state is in some doubt; see the notes after the results.", "structure": {"cell": {"a": 3.632, "c": 6.988}, "sites": [["Ni", "2a", 0, 0, 0], ["Cu", "2b", 0, 0, 0.5], ["Cu", "2c", 0, 0.5, 0.25], ["Zn", "2d", 0, 0.5, 0.75]], "relaxed_in": "r²SCAN", "starting_structure": "a calculated one from the Alexandria database"}, "values": {"plasma_frequency_eV": 6.92, "rms_fermi_velocity_1e5_m_per_s": 8.32, "resistivity_times_mean_free_path_1e-16_ohm_m2": 8.68, "lowest_plasma_frequency_eV": 6.18, "highest_plasma_frequency_eV": 8.19, "resistivity_times_mean_free_path_along_best_axis_1e-16_ohm_m2": 6.29, "resistivity_times_mean_free_path_along_worst_axis_1e-16_ohm_m2": 10.7}, "ground_state": {"method": "r²SCAN", "program": "dft", "energy_above_hull_meV_per_atom": 27, "magnetic_order": "none"}, "notes_on_the_results": {"notes": ["The plasma frequency is 6.18 eV in the ab plane and 8.19 along c, with a root mean square of 6.92. On their own k-mesh, these sums have 0.30 states per eV and atom at the Fermi level.", "The resistivity times λ is 10.7 × 10⁻¹⁶ Ω m² in the ab plane and 6.29 along c, with a harmonic mean of 8.68.", "The remaining notes are on the crystal's structure and ground state.", "Another structure of this formula, a measured one (COD 2310325) in space group P4/mmm, lies 21 meV per atom below the crystal."]}, "run_times": {"this_property": ["r²SCAN single point with band energies, 3 runs (4 atoms, 972 k-points): from 12 s (bands at 153 k-points) to 19 s (bands at 320 k-points) on 4 vCPUs, summing to 48 s.", "BoltzTraP2, band interpolation and Boltzmann transport, 2 runs (4 atoms, 3 bands): 8 s (153 irreducible k-points) and 8 s (380 irreducible k-points) on 4 vCPUs (AMD EPYC).", "Together these used 4.3 vCPU-minutes."]}}